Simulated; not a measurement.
{"formula": "BaSr2Al", "space_group": "P4/mmm", "property": "relaxed structure and formation energy", "method": {"name": "r²SCAN", "program": "dft", "known_error": "On alloys and other crystals with few anions or none in our tests, it missed measured formation enthalpies by 0.05 eV per atom and volumes by 1.5% on average. Its competing phases and elements may have used any of our builds. Put on one zero, their energies agreed within 0.13 meV per atom in nine of ten, but about one magnetic run in fifty ended in another state."}, "notes": ["A learned potential took the relaxation's first steps, and DFT finished it. No distortion of lower symmetry was looked for, except any that an order of spins or orbitals brings, so the crystal may be unstable against one.", "The hull is built from a list of measured and predicted phases of these elements, in the same method. Most of those were relaxed by a learned potential and then loosely by DFT, which in a few left the potential's cell as it was.", "The states at the Fermi level are averaged over about 0.1 eV.", "The formation energy is relative to bcc Ba, fcc Sr (ferromagnetic in r²SCAN, unlike the real metal; the moments lower that metal by about 8 meV per Sr atom) and fcc Al.", "Our list of phases has no other structure of this formula, so none was compared."], "caution": "Some of these results are doubtful; see the notes after them.", "values": {"formation_energy_eV_per_atom": -0.061, "energy_above_hull_meV_per_atom": 77, "cohesive_energy_eV_per_atom": 2.37, "band_gap_eV": 0.0, "states_at_fermi_level_per_eV_per_atom": 0.63, "unenhanced_sommerfeld_coefficient_mJ_per_K2_per_mol_of_atoms": 1.48, "density_g_per_cm3": 3.13, "volume_Å3_per_atom": 45.1, "magnetic_order": "antiferromagnetic", "kind_of_order_is_decided_in_this_method": true, "net_moment_μB_per_formula_unit": 0.0, "dimensions_of_bonding": 3, "is_polar": false, "nearest_neighbours_Å": {"Sr–Al": 3.44, "Ba–Ba": 4.04}, "neighbours": {"Ba": "4 Ba at 4.04 Å and 8 Sr at 4.61 Å [distorted cuboctahedron]", "Sr": "4 Al at 3.44 Å, 5 Sr (1 at 3.84 and 4 at 4.04 Å) and 4 Ba at 4.61 Å", "Al": "8 Sr at 3.44 Å [cube]"}, "lowest_mixture_of_other_formulas": [{"formula": "Sr8Al7", "space_group": "P2_13", "share_of_atoms": 0.536, "formation_energy_eV_per_atom": -0.244, "structure_is_from": "the Materials Project"}, {"formula": "Ba13Sr2", "space_group": "P-1", "share_of_atoms": 0.276, "formation_energy_eV_per_atom": -0.022, "structure_is_from": "Alexandria"}, {"formula": "BaSr17", "space_group": "C2/m", "share_of_atoms": 0.188, "formation_energy_eV_per_atom": -0.006, "structure_is_by_analogy": true}], "energy_above_that_mixture_meV_per_atom": 77}, "structure": {"cell": {"a": 4.038, "c": 11.063}, "sites": [["Ba", "1a", 0, 0, 0], ["Sr", "2h", 0.5, 0.5, 0.3267], ["Al", "1b", 0, 0, 0.5]], "relaxed_in": "r²SCAN", "before_relaxation": {"source": "a calculated one from the Alexandria database", "space_group": "P4/mmm", "cell": {"a": 4.065, "c": 10.708}, "sites": [["Ba", "1a", 0, 0, 0], ["Sr", "2h", 0.5, 0.5, 0.3239], ["Al", "1b", 0, 0, 0.5]]}}, "notes_on_the_results": {"notes": ["Only some starts reach its moments, and DFT often gives such a metal moments that the real one lacks, so this one's may not be real."]}, "run_times": {"relaxation_and_ground_state": ["The learned potential PET-MAD, first guess at the structure, which DFT may not use (4 atoms): 9 s on 4 vCPUs (Intel Xeon).", "r²SCAN single point, 9 runs: from 6 s (4 atoms, 196 k-points, light settings) to 25 s (8 atoms, 128 k-points, spin-polarised, light settings) on 4 vCPUs, summing to 2.0 min.", "r²SCAN relaxation, 2 runs (4 atoms, 6 steps): 10 s (200 k-points) and 51 s (256 k-points, spin-polarised) on 4 vCPUs.", "r²SCAN relaxation, 4 runs: from 10 s (8 atoms, 100 k-points, spin-polarised, 5 steps) to 47 s (4 atoms, 1,152 k-points, spin-polarised, 6 steps) on 16 vCPUs, summing to 97 s.", "r²SCAN single point with band energies (8 atoms, 288 k-points, bands at 77 k-points, spin-polarised): 29 s on 16 vCPUs (Intel Xeon).", "Together these used 46 vCPU-minutes."]}}